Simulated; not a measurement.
{"formula": "ScPdZn", "space_group": "Cmcm", "property": "electron–phonon coupling and superconductivity", "method": {"name": "Harmonic phonons and their coupling to the electrons by linear response in r²SCAN, without spin–orbit coupling, and then the isotropic Eliashberg equations, with an assumed μ* of 0.13, the conventional value (arXiv:cond-mat/9604124), which we take at the phonons' root mean square energy", "program": "dft", "known_error": "In our tests on 39 superconductors it gave 0.3 to 5.5 times the measured transition temperature, and typically 1.3 times, on 20 its λ was typically 1.5 times the value inferred from experiment, and a few metals that hardly superconduct, or don't, got transitions of up to 12 K."}, "notes": ["The mesh of phonons stands for a supercell 13 Å wide. The electrons' smearing of 0.4 eV, with which the phonons were calculated, can hide a weak charge-density wave. For the sums over the Fermi surface, the phonons and their coupling were interpolated onto a much denser mesh.", "The anisotropic transition temperature is from equations that let the gap vary over the Fermi surface, and follow the density of states away from the Fermi level.", "A transition temperature of zero means that none was found down to 0.1 K."], "caution": "Some of these results are doubtful; see the notes after them.", "values": {"electron_phonon_coupling_lambda": 0.35, "lambda_by_the_element_that_moves": {"Sc": 0.1, "Pd": 0.13, "Zn": 0.12}, "three_lowest_branches_share_of_lambda_percent": 23, "most_strongly_coupled_share_of_the_zone_that_gives_half_of_lambda_percent": 43, "superconducting_temperature_K": 0.0, "superconducting_temperature_at_other_mu_star_K": {"0.10": 0.31, "0.16": 0}, "superconducting_temperature_anisotropic_K": 0.15, "sommerfeld_coefficient_with_phonon_enhancement_mJ_per_K2_per_mol_of_formula_units": 4.9, "states_of_both_spins_at_fermi_level_per_eV_per_atom": 0.51, "plasma_energy_eV": 4.9, "root_mean_square_fermi_speed_1e6_m_per_s": 0.55, "coupling_weighted_logarithmic_mean_phonon_energy_meV": 15, "coupling_weighted_root_mean_square_phonon_energy_meV": 18, "lambda_times_mean_square_phonon_energy_meV2": 110, "phonon_energy_below_which_half_of_lambda_lies_meV": 15, "highest_phonon_energy_meV": 30}, "structure": {"cell": {"a": 4.286, "b": 9.104, "c": 5.243}, "sites": [["Sc", "4c", 0, 0.2929, 0.25], ["Pd", "4c", 0, 0.5961, 0.25], ["Zn", "4a", 0, 0, 0]], "relaxed_in": "r²SCAN", "starting_structure": "a calculated one from the Materials Project"}, "ground_state": {"method": "r²SCAN", "program": "dft", "energy_above_hull_meV_per_atom": 0, "magnetic_order": "none"}, "notes_on_the_results": {"notes": ["With an eighth of the points on the mesh for the Fermi surface, λ comes out 8% higher. That is usually mostly the coarser mesh's own error, and no error bar. The full mesh's density of states is within 3% of the converged one. The phonons' own mesh wasn't refined. The phonons were calculated directly at none of the wavevectors that would double the primitive cell, so an instability there could be missed.", "The remaining notes are on the crystal's structure and ground state.", "Learned potentials relaxed some other structures of this formula and put them higher, and DFT didn't calculate them, so one may still be lower."]}, "run_times": {"this_property": ["r²SCAN single point, 2 runs (6 atoms): 6 s (96 k-points) and 18 s (960 k-points) on 4 vCPUs (AMD EPYC).", "r²SCAN relaxation (6 atoms, 384 k-points, 4 steps): 18 s on 4 vCPUs (AMD EPYC).", "r²SCAN DFPT electron–phonon coupling with its ground state, Boltzmann resistivity and Eliashberg equations (6 atoms, 9×9×9 k-mesh, 3×3×3 q-mesh, 20×20×20 fine k- and q-mesh): 89 min on 60 vCPUs (Intel Xeon).", "Together these used 89 vCPU-hours."]}}